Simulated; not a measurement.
{"formula": "Ti3Pd2Sn3", "space_group": "P-62m", "property": "electric field gradients and quadrupole couplings", "method": {"name": "r²SCAN", "program": "our DFT code", "known_error": "In our tests on 74 crystals, none a known magnet or with a U, 83 quadrupole couplings lay typically 10% from the measured ones, but small ones can be far off, and in four salts with nearly degenerate d orbitals Fe's Mössbauer splittings were mostly 1.6 to 3 times too large."}, "notes": ["The gradients are for atoms at rest. Vzz is the tensor's principal value of largest size. A coupling is the size of eQVzz/h, for the isotope's tabulated quadrupole moment Q (Stone, IAEA, INDC(NDS)-0833, 2021).", "Spin–orbit coupling is left out, which can move the gradients at and beside Sn. In our tests it moved some heavy elements' by next to nothing, and Bi's in Bi₂Se₃ by over half.", "The gradient at Pd is what is left of large parts that cancel. In our repeats of gradients over 0.3 × 10²¹ V/m² that passed our other checks, our DFT code's and VASP's sizes differed by over a quarter at 3 of 36 sites of Pd and 12 of 55 of Pt."], "caution": "Some of these results are doubtful; see the notes after them.", "structure": {"cell": {"a": 7.498, "c": 3.014}, "sites": [["Ti", "3f", 0.3737, 0, 0], ["Pd", "2d", "1/3", "2/3", 0.5], ["Sn", "3g", 0.7373, 0, 0.5]], "relaxed_in": "r²SCAN", "starting_structure": "a calculated one from the Alexandria database"}, "values": {"sites": {"Ti": {"Vzz_1e21_V_per_m2": 3.79, "asymmetry": 0.92, "Vzz_axis": "at right angles to c", "isotope": "49Ti", "quadrupole_coupling_size_MHz": 22.7, "highest_NQR_line_MHz": 4.41}, "Pd": {"Vzz_1e21_V_per_m2": -1.82, "asymmetry": 0.18, "isotope": "105Pd", "quadrupole_coupling_size_MHz": 29.0, "highest_NQR_line_MHz": 8.64}, "Sn": {"Vzz_1e21_V_per_m2": -14.6, "asymmetry": 0.11}}}, "ground_state": {"method": "r²SCAN", "program": "our DFT code", "energy_above_hull_meV_per_atom": 110, "magnetic_order": "antiferromagnetic"}, "notes_on_the_results": {"notes": ["At Pd and Sn, a coarser mesh of k-points may change the gradient by up to a quarter, or by 0.04 × 10²¹ V/m² where it is small.", "The gradients are those of the magnetic state, whose order, uneven filling of the orbitals or slight distortion can give a site a gradient or an asymmetry that the structure's symmetry forbids. Where it makes a site's atoms differ, the largest is given. Vzz runs from +3.59 to +3.79 at Ti. An NQR line leaves out the hyperfine field of that order, which would split it.", "Where the asymmetry is near 1, Vzz's sign and axis say little.", "The remaining notes are on the crystal's structure and ground state.", "DFT often gives a metal weak moments that the real one lacks, so this one's may not be real."]}, "run_times": {"this_property": ["Our DFT code, r²SCAN single point with electric field gradients, 2 runs (16 atoms, spin-polarised): 92 s (300 k-points) and 3.5 min (672 k-points) on 16 vCPUs."]}}